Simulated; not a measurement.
{"material": "amorphous SiO₂/largely crystalline HfO₂ with an oxide layer of 75% Ti and 25% In", "family": "dipole layers between amorphous silica and largely crystalline hafnia", "design": {"dopant": "In", "codopant": "Ti", "share": 75}, "added_cations_1e14_per_cm2": {"In": 1.81, "Ti": 5.44}, "method": "Learned potentials made this structure. NEP89 quenched the two films, and PET-MAD relaxed them, and then, with every mass set to 25 u, melted the middle of the stack at 5000 K, held it at 3200 K for 4.5 ps, cooled it to 1400 K in 9 ps and then to 100 K, and relaxed it. r²SCAN at 500 eV (PAW, Γ point, dipole correction) then relaxed it for up to 12 steps, towards 0.12 eV/Å. Atoms tagged 0 stayed where the potentials put them, and those tagged 2 moved as one body. The undoped stacks' and crystalline oxides' values were calculated beforehand in the DFT code, with the same PAW files. A threshold shift is the vacuum step of a blank, which is the same stack with a layer of HfO₂, less this stack's.", "check_against_measurements": "This method missed its check: for six elements, differences between mean shifts were 0.32 V off, where 0.25 was allowed and predicting no change gives 0.44. That supports a large change's direction, and not its size. The other quantities are unchecked. No measured shift was compared for In. Measured with Ti alone, in other stacks: about +0.25 V for 1 nm of its oxide (Maeng et al., Applied Physics Letters 96, 082905, 2010).", "limits": "There is no silicon channel, gate metal or fixed charge, and the layer was put at the interface by hand. The potentials have no explicit long-range electrostatics. PET-MAD's energies favour large dipoles more than r²SCAN's do, so it probably exaggerates differences between layers. The slab's free faces can set its gap. The melt's height is fixed by an assumed volume for each oxide, which the added thickness mostly repeats.", "note": "This is one small glass. Its step scatters from glass to glass by 0.6 to 1.2 V, depending on the layer, so only the mean of many is a prediction. A state's shares are as the DFT code divides it among the atoms, and another division would give other shares.", "zero_of_the_shifts": "The blank only adds HfO₂ to HfO₂, which should shift nothing, yet its vacuum step lies 0.26 ± 0.05 V from that of the stack with no layer, for an unknown cause. So the zero of these shifts is unsure by about that much, and those from the blank were mostly more negative than the measured ones. This layer's mean shift is negative from the blank and positive from the stack with no layer, so the calculation doesn't show which way it moves a threshold.", "threshold_shift_of_all_cells_V": {"mean": -0.133, "standard_error": 0.06, "cells": 127, "mean_from_the_stack_with_no_layer": 0.128}, "r2SCAN": {"vacuum_step_hafnia_less_silica_eV": -1.514, "slab_gap_eV": 3.077, "highest_filled_state_shares": {"Si": 0.0, "O": 0.95, "Hf": 0.05, "Ti": 0.0, "In": 0.0}, "lowest_empty_state_shares": {"Si": 0.01, "O": 0.19, "Hf": 0.01, "Ti": 0.79, "In": 0.0}, "threshold_shift_V": 0.034, "largest_force_left_eV_per_angstrom": 0.095, "dopants": {"In": {"effective_coordination_number": 5.19, "oxygen_bond_angstrom": 2.147, "share_of_its_oxygens_on_Si": 0.3, "share_of_its_oxygens_on_Hf": 0.7}, "Ti": {"effective_coordination_number": 4.18, "oxygen_bond_angstrom": 1.869, "share_of_its_oxygens_on_Si": 0.38, "share_of_its_oxygens_on_Hf": 0.46}}, "Si_O_Si_bridges": 40, "oxygens_on_one_Si": 16, "O_O_bonds": 0}, "structure_from_the_learned_potentials": {"cell_angstrom": [10.5, 10.5, 29.0], "elements": "Si O Si O O O O O O Si O O Si O O O Si O O O Si O O O Si O O O O O Si O Si Si Si Si Si Si O O O O O Si Si O O O Si O O Si O Si Si O O Si O Si O O O O Si O O O O O Si O O Hf O O O O O O O O Hf Hf O Hf O O Hf O O O O O O O O O Hf Hf Hf Hf Hf Hf Hf O Hf O O O O O Hf Hf Hf Hf O O O Hf O O O Hf O O O Hf O O O O O Hf Hf O O O O Hf O Hf O O O Ti O In In Ti Ti O O O O O Ti O O O O O O Ti O Ti O", "tags": "00101001100001000111111100000101000011100011011011010110011001000110111021122122111211212121211222121211122111121121221122221122221212211212122111111111111111111111111", "positions_angstrom": [[4.132, 8.754, 5.91], [2.688, 8.373, 5.209], [4.912, 8.084, 14.159], [7.721, 10.191, 6.272], [4.314, 7.936, 12.628], [3.812, 10.216, 6.518], [1.936, 1.716, 6.029], [3.959, 3.181, 10.051], [5.893, 10.234, 12.119], [5.612, 3.394, 6.622], [0.353, 2.418, 8.119], [10.269, 0.332, 6.625], [8.254, 7.881, 8.446], [10.146, 7.133, 11.536], [8.756, 3.938, 7.881], [3.432, 5.638, 8.329], [9.342, 2.672, 8.712], [1.587, 2.282, 10.522], [0.538, 4.541, 11.646], [6.081, 1.784, 10.442], [3.607, 6.776, 11.651], [6.438, 4.299, 10.544], [10.497, 6.809, 18.024], [1.284, 6.171, 9.728], [0.407, 1.832, 6.58], [3.043, 1.366, 8.298], [9.001, 9.326, 8.429], [4.945, 4.82, 6.199], [0.233, 7.231, 5.53], [4.578, 6.709, 15.016], [9.237, 6.753, 5.968], [3.416, 7.537, 10.158], [8.638, 3.799, 6.254], [2.546, 6.866, 8.954], [3.883, 5.871, 6.774], [1.753, 7.31, 6.056], [0.886, 6.095, 11.301], [6.797, 8.519, 19.032], [3.705, 0.77, 10.883], [9.83, 2.774, 5.753], [2.514, 5.866, 5.878], [5.71, 3.415, 8.226], [5.932, 4.923, 13.073], [0.329, 2.948, 11.333], [7.04, 8.724, 6.052], [7.155, 10.022, 18.368], [7.417, 3.078, 14.909], [8.46, 1.379, 8.234], [5.566, 3.188, 9.789], [2.036, 6.788, 12.189], [4.424, 7.41, 6.798], [5.984, 0.667, 17.925], [5.634, 8.903, 5.248], [6.443, 5.46, 11.638], [8.584, 7.257, 11.365], [9.16, 6.843, 7.591], [8.917, 5.226, 5.541], [3.0, 1.868, 9.869], [8.006, 7.208, 9.853], [3.354, 1.25, 6.73], [6.888, 8.104, 7.574], [4.294, 9.366, 14.83], [7.098, 3.296, 5.957], [4.581, 2.198, 6.218], [8.854, 0.055, 7.384], [0.101, 2.114, 12.712], [4.957, 2.13, 12.868], [1.863, 7.658, 7.675], [2.412, 8.358, 16.537], [5.597, 6.694, 11.032], [5.15, 1.084, 11.59], [8.114, 7.74, 5.306], [9.13, 1.56, 23.737], [2.962, 10.334, 15.917], [4.808, 6.581, 17.695], [6.321, 1.557, 23.787], [9.131, 5.062, 23.735], [10.443, 1.623, 19.6], [1.391, 3.308, 21.976], [3.886, 8.558, 23.738], [4.903, 3.819, 14.999], [10.43, 5.039, 19.916], [0.067, 0.982, 14.36], [10.425, 10.306, 23.364], [7.626, 5.029, 16.523], [3.926, 3.279, 19.492], [3.881, 1.564, 23.733], [2.655, 4.93, 20.019], [7.758, 1.559, 22.264], [2.897, 1.562, 20.169], [3.922, 6.807, 21.778], [6.559, 8.134, 14.129], [9.137, 8.56, 23.738], [9.13, 10.13, 13.916], [2.223, 0.026, 18.031], [3.878, 5.062, 23.739], [6.32, 5.058, 23.789], [3.916, 3.315, 21.778], [3.19, 3.289, 16.132], [5.175, 6.808, 23.364], [9.247, 6.778, 19.633], [2.51, 5.06, 22.262], [9.126, 3.313, 19.68], [1.192, 8.584, 18.393], [4.031, 6.708, 19.661], [6.641, 3.309, 21.975], [10.428, 6.809, 23.36], [2.423, 6.779, 18.42], [1.71, 1.779, 15.937], [7.961, 5.119, 20.077], [8.04, 1.513, 20.196], [9.167, 3.307, 21.781], [1.22, 5.031, 18.404], [0.627, 1.611, 17.666], [7.758, 5.059, 22.264], [3.757, 10.393, 19.512], [9.17, 10.307, 21.78], [1.071, 5.059, 23.786], [7.65, 3.231, 18.292], [9.223, 10.426, 19.675], [1.071, 1.558, 23.791], [6.327, 8.56, 23.79], [6.644, 10.308, 21.972], [5.17, 3.309, 23.362], [5.307, 1.42, 19.224], [6.663, 1.563, 16.749], [6.646, 6.81, 21.978], [5.178, 10.307, 23.362], [1.394, 10.309, 21.976], [3.921, 10.305, 21.781], [6.651, 0.482, 14.358], [9.171, 6.81, 21.778], [2.681, 8.672, 19.995], [2.513, 8.56, 22.264], [2.507, 1.559, 22.265], [7.441, 7.181, 18.377], [5.293, 8.472, 19.616], [1.397, 6.81, 21.97], [10.155, 3.55, 17.776], [10.421, 3.307, 23.364], [2.201, 3.12, 18.128], [7.762, 8.559, 22.265], [1.078, 8.557, 23.787], [4.707, 10.21, 17.578], [10.385, 8.577, 19.92], [7.47, 9.668, 13.473], [4.629, 3.673, 17.644], [6.493, 5.098, 18.308], [6.395, 5.336, 14.994], [3.354, 6.764, 16.6], [5.877, 1.956, 14.943], [5.148, 5.03, 19.878], [7.939, 8.642, 20.203], [7.856, 8.646, 11.815], [2.654, 3.613, 14.069], [2.369, 5.218, 16.437], [5.915, 8.627, 10.997], [1.498, 10.213, 14.557], [7.935, 5.954, 12.058], [4.214, 1.494, 15.665], [10.249, 10.165, 17.901], [5.774, 9.329, 9.566], [9.528, 2.853, 10.308], [4.11, 3.872, 13.178], [9.598, 1.712, 16.099], [8.225, 2.977, 16.556], [3.788, 5.155, 11.878]]}, "structure_after_r2SCAN": {"cell_angstrom": [10.5, 10.5, 29.0], "elements": "Si O Si O O O O O O Si O O Si O O O Si O O O Si O O O Si O O O O O Si O Si Si Si Si Si Si O O O O O Si Si O O O Si O O Si O Si Si O O Si O Si O O O O Si O O O O O Si O O Hf O O O O O O O O Hf Hf O Hf O O Hf O O O O O O O O O Hf Hf Hf Hf Hf Hf Hf O Hf O O O O O Hf Hf Hf Hf O O O Hf O O O Hf O O O Hf O O O O O Hf Hf O O O O Hf O Hf O O O Ti O In In Ti Ti O O O O O Ti O O O O O O Ti O Ti O", "tags": "00101001100001000111111100000101000011100011011011010110011001000110111021122122111211212121211222121211122111121121221122221122221212211212122111111111111111111111111", "positions_angstrom": [[4.132, 8.754, 5.91], [2.688, 8.373, 5.209], [4.598, 8.291, 14.17], [7.721, 10.191, 6.272], [4.148, 8.107, 12.592], [3.812, 10.216, 6.518], [1.936, 1.716, 6.029], [3.877, 3.254, 10.011], [5.778, 10.366, 12.142], [5.612, 3.394, 6.622], [0.353, 2.418, 8.119], [10.269, 0.332, 6.625], [8.254, 7.881, 8.446], [10.021, 7.208, 11.524], [8.756, 3.938, 7.881], [3.432, 5.638, 8.329], [9.342, 2.672, 8.712], [1.528, 2.368, 10.534], [0.447, 4.641, 11.626], [6.0, 1.906, 10.515], [3.436, 6.933, 11.654], [6.305, 4.43, 10.525], [9.993, 7.067, 17.973], [1.26, 6.223, 9.736], [0.407, 1.832, 6.58], [3.043, 1.366, 8.298], [9.001, 9.326, 8.429], [4.945, 4.82, 6.199], [0.233, 7.231, 5.53], [4.183, 6.918, 14.989], [9.237, 6.753, 5.968], [3.352, 7.626, 10.14], [8.638, 3.799, 6.254], [2.546, 6.866, 8.954], [3.883, 5.871, 6.774], [1.753, 7.31, 6.056], [0.773, 6.196, 11.284], [6.283, 8.764, 18.995], [3.618, 0.848, 10.884], [9.83, 2.774, 5.753], [2.514, 5.866, 5.878], [5.71, 3.415, 8.226], [5.731, 5.03, 13.054], [0.258, 3.049, 11.317], [7.04, 8.724, 6.052], [6.667, 10.271, 18.358], [7.053, 3.26, 14.899], [8.46, 1.379, 8.234], [5.489, 3.272, 9.786], [1.88, 6.948, 12.192], [4.424, 7.41, 6.798], [5.51, 0.927, 17.918], [5.634, 8.903, 5.248], [6.322, 5.562, 11.648], [8.45, 7.33, 11.41], [9.16, 6.843, 7.591], [8.917, 5.226, 5.541], [2.926, 1.931, 9.847], [7.962, 7.276, 9.871], [3.354, 1.25, 6.73], [6.888, 8.104, 7.574], [3.914, 9.572, 14.776], [7.098, 3.296, 5.957], [4.581, 2.198, 6.218], [8.854, 0.055, 7.384], [-0.042, 2.268, 12.701], [4.756, 2.26, 12.886], [1.863, 7.658, 7.675], [1.985, 8.6, 16.502], [5.538, 6.832, 11.06], [5.026, 1.215, 11.621], [8.114, 7.74, 5.306], [8.582, 1.816, 23.694], [2.589, 10.553, 15.883], [4.312, 6.815, 17.67], [5.773, 1.814, 23.744], [8.583, 5.318, 23.692], [9.931, 1.879, 19.539], [0.843, 3.565, 21.933], [3.338, 8.815, 23.695], [4.56, 4.053, 14.98], [9.916, 5.301, 19.853], [-0.225, 1.226, 14.366], [9.877, 10.563, 23.321], [7.195, 5.246, 16.532], [3.399, 3.535, 19.46], [3.333, 1.821, 23.69], [2.122, 5.186, 19.969], [7.21, 1.816, 22.221], [2.369, 1.811, 20.122], [3.374, 7.064, 21.735], [6.245, 8.297, 14.23], [8.589, 8.817, 23.695], [8.821, 10.386, 13.913], [1.758, 0.274, 17.966], [3.33, 5.318, 23.696], [5.772, 5.314, 23.746], [3.368, 3.572, 21.735], [2.795, 3.533, 16.058], [4.627, 7.065, 23.321], [8.725, 7.029, 19.582], [1.962, 5.316, 22.219], [8.641, 3.561, 19.644], [0.678, 8.826, 18.346], [3.509, 6.953, 19.616], [6.093, 3.566, 21.932], [9.88, 7.065, 23.317], [1.919, 7.019, 18.356], [1.289, 2.025, 15.878], [7.434, 5.372, 20.035], [7.531, 1.76, 20.153], [8.619, 3.564, 21.738], [0.714, 5.284, 18.34], [0.188, 1.853, 17.632], [7.21, 5.316, 22.221], [3.242, 10.646, 19.475], [8.622, 10.564, 21.737], [0.524, 5.316, 23.742], [7.186, 3.473, 18.268], [8.705, 10.678, 19.631], [0.523, 1.814, 23.748], [5.779, 8.817, 23.747], [6.096, 10.564, 21.929], [4.623, 3.566, 23.319], [4.796, 1.676, 19.2], [6.229, 1.803, 16.759], [6.098, 7.067, 21.934], [4.63, 10.564, 23.319], [0.846, 10.566, 21.933], [3.373, 10.562, 21.738], [6.307, 0.592, 14.45], [8.623, 7.067, 21.735], [2.153, 8.928, 19.943], [1.966, 8.816, 22.221], [1.959, 1.816, 22.222], [6.929, 7.434, 18.332], [4.782, 8.718, 19.587], [0.849, 7.067, 21.927], [9.681, 3.805, 17.725], [9.873, 3.564, 23.321], [1.732, 3.377, 18.072], [7.215, 8.816, 22.222], [0.53, 8.814, 23.744], [4.251, 10.453, 17.548], [9.871, 8.817, 19.872], [7.194, 9.827, 13.535], [4.171, 3.931, 17.627], [5.98, 5.311, 18.276], [6.031, 5.607, 14.965], [2.888, 6.997, 16.536], [5.54, 2.116, 14.933], [4.623, 5.285, 19.859], [7.42, 8.884, 20.169], [7.682, 8.678, 11.917], [2.37, 3.782, 13.971], [1.915, 5.445, 16.357], [5.795, 8.743, 11.017], [1.135, 10.394, 14.538], [7.822, 6.007, 12.091], [3.815, 1.731, 15.62], [9.775, 10.411, 17.874], [5.727, 9.434, 9.568], [9.474, 2.899, 10.296], [3.876, 4.025, 13.14], [9.206, 1.957, 16.074], [7.832, 3.226, 16.553], [3.619, 5.312, 11.832]]}, "run_times": ["melt and quench of 2 cells with the learned potential PET-MAD, 64 runs (167 atoms): 2,274 to 6,223 s each on 4 vCPUs (AMD EPYC, Intel Xeon).", "r²SCAN relaxation, 128 runs (167 atoms): 106 to 886 s each on 16 vCPUs (AMD EPYC, Intel Xeon).", "HSE06 single point, 4 runs (167 atoms): 436 to 831 s each on 16 vCPUs (AMD EPYC, Intel Xeon)."]}